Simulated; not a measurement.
{"series": "cyclo[CCH2CH2CHCHCH2CHCH]*, on the clean faces of conductors", "what_changes": "the face", "about": "These values are gathered from the members' own records, and the series may have further members that aren't given here. A pair of members is compared in the methods that have both. The methods disagree on it if two put it in opposite orders, each by more than any stated margin, and it's otherwise too close to tell if one is within that margin. Signs are counted likewise. A percentage is null where the mean size is within the margin. Agreement between methods doesn't show that they're right.", "quantities": [{"quantity": "the energy of 8 CH4(g) → cyclo[CCH2CH2CHCHCH2CHCH]* + 11 H2(g), in eV", "methods_and_checks": ["Plane-wave PAW DFT. rev-vdW-DF2 made the structures and vibrations, from starts that learned potentials proposed, and r²SCAN+rVV10, optB88-vdW and RPBE are single points on those structures. optB88-vdW is close kin to rev-vdW-DF2, so their agreement shows little, and RPBE has no dispersion, so it binds large fragments too weakly. A star marks what is adsorbed. Each fragment is alone in its cell on a clean face, where a film that grows is crowded and rough. Energies are electronic, with no zero-point energy unless they say so. Against 9 binding energies of H, O and small molecules on Ru, Rh and Ir, derived from measurements, the mean absolute error was 0.33 eV (29% of the mean size) in rev-vdW-DF2, 0.49 (43%) in r²SCAN+rVV10, 0.33 (29%) in optB88-vdW and 0.29 (25%) in RPBE. In rev-vdW-DF2, all of them were too strong. RPBE's error is mostly that of NH₃ and two alkanes, which it binds too weakly or not at all. In rev-vdW-DF2, 7 differences between them of over 0.2 eV (0.61 on average) were 25% off, and 100% had the right sign. So rev-vdW-DF2 missed our pass mark (0.2 eV and 25%, with differences under 50% off and 85% right in sign). Trends between faces are barely tested. No measured case had a halogen, a precursor or a large ligand, or was on Mo or a compound."], "members": [{"member": "Rh(100)", "rev-vdW-DF2": 5.91, "r²SCAN+rVV10": 6.48, "optB88-vdW": 6.06, "RPBE": 9.11}, {"member": "Rh(211)", "rev-vdW-DF2": 5.89, "r²SCAN+rVV10": 6.58, "optB88-vdW": 5.99, "RPBE": 8.87}], "agreement": {"margin": 0.05, "all methods but RPBE": {"on_each_member's_sign": {"agree": 2, "disagree": 0}, "on_each_pair's_order": {"agree": 0, "disagree": 1}}, "all methods": {"on_each_member's_sign": {"agree": 2, "disagree": 0}, "on_each_pair's_order": {"agree": 0, "disagree": 1}}, "r²SCAN+rVV10 against rev-vdW-DF2": {"on_each_member's_sign": {"agree": 2, "disagree": 0}, "on_each_pair's_order": {"agree": 0, "disagree": 0, "too_close_to_tell": 1}, "mean_difference": 0.63, "mean_absolute_difference_as_percent_of_the_mean_size": 10.7, "mean_absolute_difference_in_changes_between_members_as_percent_of_their_mean_size": null}, "optB88-vdW against rev-vdW-DF2": {"on_each_member's_sign": {"agree": 2, "disagree": 0}, "on_each_pair's_order": {"agree": 0, "disagree": 0, "too_close_to_tell": 1}, "mean_difference": 0.125, "mean_absolute_difference_as_percent_of_the_mean_size": 2.1, "mean_absolute_difference_in_changes_between_members_as_percent_of_their_mean_size": null}, "RPBE against rev-vdW-DF2": {"on_each_member's_sign": {"agree": 2, "disagree": 0}, "on_each_pair's_order": {"agree": 0, "disagree": 0, "too_close_to_tell": 1}, "mean_difference": 3.09, "mean_absolute_difference_as_percent_of_the_mean_size": 52.4, "mean_absolute_difference_in_changes_between_members_as_percent_of_their_mean_size": null}}}]}